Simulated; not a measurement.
{"formula": "HfPdAg", "space_group": "I4mm", "property": "relaxed structure and formation energy", "method": {"name": "r²SCAN", "program": "dft", "known_error": "On alloys and other crystals with few anions or none in our tests, it missed measured formation enthalpies by 0.05 eV per atom and volumes by 1.5% on average. Its competing phases and elements may have used one too. Put on one zero, their energies agreed within 0.13 meV per atom in nine of ten, but about one magnetic run in fifty ended in another state."}, "notes": ["A learned potential took the relaxation's first steps, and DFT finished it. No distortion of lower symmetry was looked for, except any that an order of spins or orbitals brings, so the crystal may be unstable against one.", "The values with spin–orbit coupling rest on a further run, with no atom moved. All the others leave it out.", "The hull is built from a list of measured and predicted phases of these elements, in the same method. Most of those were relaxed by a learned potential and then loosely by DFT, which in a few left the potential's cell as it was.", "In our tests the cohesive energies of 22 transition metals missed by 0.4 eV per atom on average, and a compound carries its elements' errors in proportion.", "The states at the Fermi level are averaged over about 0.1 eV."], "values": {"formation_energy_eV_per_atom": -0.478, "energy_above_hull_meV_per_atom": 15, "cohesive_energy_eV_per_atom": 4.92, "band_gap_eV": 0.0, "states_at_fermi_level_per_eV_per_atom": 0.35, "unenhanced_sommerfeld_coefficient_mJ_per_K2_per_mol_of_atoms": 0.82, "density_g_per_cm3": 12.38, "volume_Å3_per_atom": 17.56, "magnetic_order": "none", "formation_energy_with_spin_orbit_eV_per_atom": -0.48, "band_gap_with_spin_orbit_eV": 0.0, "states_at_fermi_level_with_spin_orbit_per_eV_per_atom": 0.34, "dimensions_of_bonding": 3, "is_polar": true, "nearest_neighbours_Å": {"Hf–Pd": 2.79, "Hf–Ag": 2.84}, "neighbours": {"Hf": "5 Pd (4 at 2.79 and 1 at 3.04 Å), 5 Ag (1 at 2.84 and 4 at 2.89 Å) and 4 Hf at 3.47 Å", "Pd": "5 Hf (4 at 2.79 and 1 at 3.04 Å) and 5 Ag (1 at 2.87 and 4 at 2.88 Å)", "Ag": "5 Hf (1 at 2.84 and 4 at 2.89 Å) and 5 Pd (1 at 2.87 and 4 at 2.88 Å)"}, "shortest_distances_of_other_pairs_Å": {"Pd–Pd": 3.47, "Ag–Ag": 3.47}, "lowest_mixture_of_other_formulas": [{"formula": "Hf2Pd3Ag", "space_group": "P4mm", "share_of_atoms": 0.667, "formation_energy_eV_per_atom": -0.67, "structure_is_from": "OQMD"}, {"formula": "HfAg", "space_group": "P4/nmm", "share_of_atoms": 0.222, "formation_energy_eV_per_atom": -0.11, "structure_is_from": "the Materials Project"}, {"formula": "Ag", "share_of_atoms": 0.111}], "energy_above_that_mixture_meV_per_atom": -7}, "structure": {"cell": {"a": 3.47, "c": 8.749}, "sites": [["Hf", "2a", 0, 0, 0], ["Pd", "2a", 0, 0, 0.3471], ["Ag", "2a", 0, 0, 0.6752]], "relaxed_in": "r²SCAN", "before_relaxation": {"source": "a calculated one, made by putting other elements into a structure from the Materials Project or the Crystallography Open Database and relaxing it with the learned potential PET-OMat", "space_group": "I4mm", "cell": {"a": 3.487, "c": 8.828}, "sites": [["Hf", "2a", 0, 0, 0], ["Pd", "2a", 0, 0, 0.3491], ["Ag", "2a", 0, 0, 0.6756]]}}, "notes_on_the_results": {"notes": ["The formation energy is relative to hcp Hf, fcc Pd (ferromagnetic in r²SCAN, unlike the real metal; the moments lower it by about 10 meV per atom) and fcc Ag.", "The crystal lies 15 meV per atom above another structure of this formula, one from OQMD in space group Cmcm. That structure has a formation energy of −0.493 eV per atom and 17.5 Å³ per atom, and is listed with 6 atoms in its primitive cell. On its own mesh of k-points, that structure's gap is zero in r²SCAN.", "No lower state came from starting with parallel spins."]}, "run_times": {"relaxation_and_ground_state": ["r²SCAN single point, 4 runs (3 atoms): from 9 s (200 k-points, spin-polarised) to 13 s (576 k-points, spin-polarised, light settings) on 4 vCPUs (AMD EPYC), summing to 42 s.", "r²SCAN relaxation (3 atoms, 864 k-points, 5 steps): 12 s on 4 vCPUs (AMD EPYC).", "r²SCAN relaxation (3 atoms, 4,000 k-points, 6 steps): 15 s on 16 vCPUs (AMD EPYC).", "r²SCAN single point with band energies (3 atoms, 864 k-points, bands at 348 k-points): 20 s on 4 vCPUs (AMD EPYC).", "r²SCAN single point with density of states (3 atoms, 3,087 k-points): 21 s on 4 vCPUs (AMD EPYC).", "r²SCAN+SOC single point with density of states (3 atoms, 3,087 k-points): 21 s on 16 vCPUs (AMD EPYC).", "Together these used 16 vCPU-minutes."]}}